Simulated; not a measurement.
{"formula": "La2NiPdAs2", "space_group": "P-6m2", "property": "relaxed structure and formation energy", "method": {"name": "r²SCAN", "program": "dft", "known_error": "On compounds other than oxides and halides in our tests, it missed measured formation enthalpies by 0.06 eV per atom and volumes by 1.6% on average. Its competing phases and elements may have used any of our builds. Put on one zero, their energies agreed within 0.13 meV per atom in nine of ten, but about one magnetic run in fifty ended in another state."}, "notes": ["A learned potential took the relaxation's first steps, and DFT finished it. No distortion of lower symmetry was looked for, except any that an order of spins or orbitals brings, so the crystal may be unstable against one.", "The hull is built from a list of measured and predicted phases of these elements, in the same method. Most of those were relaxed by a learned potential and then loosely by DFT, which in a few left the potential's cell as it was.", "In our tests the cohesive energies of 22 transition metals missed by 0.4 eV per atom on average, and a compound carries its elements' errors in proportion.", "The states at the Fermi level are averaged over about 0.1 eV.", "A label such as As1 counts that element's sites, in the structure's order.", "Our list of phases has no other structure of this formula, so none was compared."], "structure": {"cell": {"a": 4.294, "c": 8.108}, "sites": [["La", "2g", 0, 0, 0.2466], ["Ni", "1c", "1/3", "2/3", 0], ["Pd", "1f", "2/3", "1/3", 0.5], ["As", "1d", "1/3", "2/3", 0.5], ["As", "1e", "2/3", "1/3", 0]], "relaxed_in": "r²SCAN", "before_relaxation": {"source": "a calculated one from the Open Quantum Materials Database", "space_group": "P-6m2", "cell": {"a": 4.318, "c": 8.067}, "sites": [["La", "2g", 0, 0, 0.2466], ["Ni", "1c", "1/3", "2/3", 0], ["Pd", "1f", "2/3", "1/3", 0.5], ["As", "1d", "1/3", "2/3", 0.5], ["As", "1e", "2/3", "1/3", 0]]}}, "values": {"formation_energy_eV_per_atom": -1.264, "energy_above_hull_meV_per_atom": 48, "cohesive_energy_eV_per_atom": 4.99, "band_gap_eV": 0.0, "states_at_fermi_level_per_eV_per_atom": 0.22, "unenhanced_sommerfeld_coefficient_mJ_per_K2_per_mol_of_atoms": 0.51, "density_g_per_cm3": 7.6, "volume_Å3_per_atom": 21.58, "magnetic_order": "none", "dimensions_of_bonding": 3, "is_polar": false, "nearest_neighbours_Å": {"Ni–As": 2.48, "Pd–As": 2.48, "La–As": 3.18}, "neighbours": {"La": "6 As (3 at 3.18 and 3 at 3.22 Å), 3 Ni at 3.18 Å, 3 Pd at 3.22 Å and 2 La at 4.00 and 4.11 Å [LaAs₆ octahedron, angles 84 to 96°]", "Ni": "3 As at 2.48 Å and 6 La at 3.18 Å [NiAs₃ trigonal plane]", "Pd": "3 As at 2.48 Å and 6 La at 3.22 Å [PdAs₃ trigonal plane]", "As1": "3 Pd at 2.48 Å and 6 La at 3.22 Å", "As2": "3 Ni at 2.48 Å and 6 La at 3.18 Å"}, "lowest_mixture_of_other_formulas": [{"formula": "LaPdAs", "space_group": "P6_3/mmc", "share_of_atoms": 0.5, "formation_energy_eV_per_atom": -1.398, "structure_is_from": "the Materials Project"}, {"formula": "LaAs", "space_group": "Fm-3m", "share_of_atoms": 0.333, "formation_energy_eV_per_atom": -1.838, "structure_is_from": "the Materials Project"}, {"formula": "Ni", "share_of_atoms": 0.167}], "energy_above_that_mixture_meV_per_atom": 48}, "notes_on_the_results": {"notes": ["Through its 6 As, La shares faces with 2 La, edges with 6 La, 3 Ni and 3 Pd, and corners with 12 La (La–As–La 134 to 135°), 3 Ni and 3 Pd. Through its 3 As, Ni shares edges with 6 La, and corners with 6 La and 6 Ni (Ni–As–Ni 120°). Through its 3 As, Pd shares edges with 6 La, and corners with 6 La and 6 Pd (Pd–As–Pd 120°).", "The formation energy is relative to double hcp La, ferromagnetic fcc Ni, fcc Pd (ferromagnetic in r²SCAN, unlike the real metal; the moments lower that metal by about 10 meV per Pd atom) and black As (not its usual form).", "No lower state came from starting with parallel or opposed spins.", "Its electrons could fill whole bands, but these overlap the next by at least 0.72 eV."]}, "run_times": {"relaxation_and_ground_state": ["The learned potential PET-OMat, first guess at the structure, which DFT may not use (6 atoms): 10 s on 4 vCPUs (AMD EPYC).", "r²SCAN single point, 9 runs: from 8 s (6 atoms, 384 k-points, light settings) to 32 s (12 atoms, 192 k-points, spin-polarised, light settings) on 4 vCPUs (AMD EPYC), summing to 2.1 min.", "r²SCAN single point, 2 runs (12 atoms, spin-polarised, light settings): 24 s (160 k-points) and 25 s (256 k-points) on 16 vCPUs (AMD EPYC).", "r²SCAN relaxation (6 atoms, 405 k-points, 5 steps): 18 s on 4 vCPUs (AMD EPYC).", "r²SCAN single point with band energies (6 atoms, 405 k-points, bands at 147 k-points): 21 s on 4 vCPUs (AMD EPYC).", "Together these used 25 vCPU-minutes."]}}